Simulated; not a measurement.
{"formula": "V5O9", "space_group": "P-1", "property": "relaxed structure and ground state", "method": {"name": "vdW-DF2", "program": "VASP 6.6.1", "in_general": "The crystal is relaxed with density functional theory in VASP, a plane-wave PAW code, using vdW-DF2, a nonlocal van der Waals functional, with spin. DFT starts from a learned potential's guess (PET-MAD or PET-OMat) where that lies near the starting structure, and from the starting structure too where the guess goes far. A few collinear magnetic orders are tried wherever a moment survives, and the relaxation keeps the starting symmetry unless such an order lowers it. All this is at 0 K, for perfectly ordered crystals, without zero-point energy, spin–orbit coupling or a Hubbard U. VASP gives the energies, forces and stresses, and our own optimiser moves the atoms and the cell, with the stress corrected for the finite cutoff.", "caveats": ["This functional's exchange is a GGA's, which makes a magnetic insulator's gap far too narrow, or closes it. In our test rev-vdW-DF2 gave NiCl₂ 1.0 eV, where HSE06 gave 4.2.", "The ground state's runs didn't search the filling of the open d or f shell, so a state of lower energy, perhaps with a gap, may have been missed."]}, "notes": ["This functional's exchange is a GGA's, which makes a magnetic insulator's gap far too narrow, or closes it. In our test rev-vdW-DF2 gave NiCl₂ 1.0 eV, where HSE06 gave 4.2."], "values": {"volume_Å3_per_atom": 10.68, "density_g_per_cm3": 4.43, "formation_energy_eV_per_atom": -2.677, "band_gap_eV": 0.0, "magnetic_order": "ferromagnetic", "net_spin_moment_μB_per_formula_unit": 7.0, "largest_atomic_spin_moment_μB": 1.29}, "structure": {"cell": {"a": 5.603, "b": 7.141, "c": 8.55, "alpha": 69.55, "beta": 75.14, "gamma": 70.96}, "sites": [["V", "1a", 0, 0, 0], ["V", "1c", 0, 0.5, 0], ["V", "2i", 0.2768, 0.176, 0.5795], ["V", "2i", 0.2776, 0.6766, 0.5783], ["V", "2i", 0.3455, 0.6647, 0.2016], ["V", "2i", 0.348, 0.1572, 0.2057], ["O", "2i", 0.0267, 0.6859, 0.7597], ["O", "2i", 0.0607, 0.7048, 0.42], ["O", "2i", 0.0918, 0.6936, 0.0769], ["O", "2i", 0.2569, 0.9648, 0.1389], ["O", "2i", 0.2863, 0.9941, 0.7985], ["O", "2i", 0.3106, 0.97, 0.4607], ["O", "2i", 0.3732, 0.3466, 0.9789], ["O", "2i", 0.4109, 0.3513, 0.3211], ["O", "2i", 0.4162, 0.3675, 0.633]], "relaxed_in": "vdW-DF2", "starting_structure": "a measured one from the Crystallography Open Database", "before_relaxation": {"space_group": "P-1", "cell": {"a": 5.472, "b": 7.002, "c": 8.352, "alpha": 69.5, "beta": 75.09, "gamma": 71.01}, "sites": [["V", "1a", 0, 0, 0], ["V", "1c", 0, 0.5, 0], ["V", "2i", 0.2776, 0.1763, 0.5753], ["V", "2i", 0.2829, 0.6731, 0.5795], ["V", "2i", 0.3466, 0.6634, 0.203], ["V", "2i", 0.35, 0.1549, 0.208], ["O", "2i", 0.0272, 0.6879, 0.7593], ["O", "2i", 0.063, 0.7005, 0.4184], ["O", "2i", 0.085, 0.6939, 0.0793], ["O", "2i", 0.2566, 0.9657, 0.1373], ["O", "2i", 0.2822, 0.9892, 0.8004], ["O", "2i", 0.3109, 0.9667, 0.4596], ["O", "2i", 0.3743, 0.3509, 0.977], ["O", "2i", 0.4056, 0.3499, 0.3226], ["O", "2i", 0.4173, 0.3655, 0.6333]]}}, "measured": ["Measured at an unlisted temperature: a = 5.472 Å, b = 7.002 Å, c = 8.352 Å, α = 69.50°, β = 75.09° and γ = 71.01° (Journal of Solid State Chemistry, 1991; COD 1008536). The relaxed volume is 6.9% larger. In the measured cell, the relaxed fractional coordinates put every atom within 0.05 Å of its measured place."], "notes_on_the_results": {"notes": ["Relaxed V₅O₉: space group P-1, 28 atoms in the primitive cell, 10.68 Å³ per atom, 4.43 g/cm³", "Neighbours: V1, V2, V3, V4, V5 and V6 have 6 O at 1.80 to 2.20 Å [VO₆ octahedron, uneven bonds, angles 76 to 107°]. O1, O2, O3, O5 and O7 have 3 V at 1.80 to 2.16 Å. O4 has 3 V (1 at 1.91, 1 at 1.94 and 1 at 1.99 Å). O6 and O8 have 4 V at 2.00 to 2.20 Å. O9 has 4 V at 2.00 to 2.18 Å. The shortest V–V distance is 2.86 Å.", "Formation energy: −2.677 eV per atom, from bcc V (space group Im-3m) and O₂ molecules.", "Magnetism: ferromagnetic, with a net moment of 7.00 μB per formula unit (μ₀M = 0.546 T). The moments within atomic spheres, whose radii are about 0.4 of each atom's shortest bond and so grow with it, are V1 1.24, V2 1.29, V3 0.92, V4 1.06, V5 1.13, V6 1.21, O1 −0.07, O2 −0.06, O3 −0.05, O4 −0.07, O5 −0.06, O7 −0.06 μB.", "This is the lowest state found from 25 collinear starts. On the structure relaxed from parallel spins, rougher runs with fewer k-points give the states these energies in meV per V, by the share of pairs that are opposed: parallel, 0; all of V3–V4 at 2.86 Å, none of V3–V6 at 3.02 Å, none of V4–V5 at 3.07 Å, none of V2–V4 at 3.50 Å, none of V4–V6 at 3.55 Å and none of V2–V5 at 3.57 Å, +20; none of V3–V4 at 2.86 Å, all of V3–V6 at 3.02 Å, none of V4–V5 at 3.07 Å, none of V2–V4 at 3.50 Å, none of V4–V6 at 3.55 Å and none of V2–V5 at 3.57 Å, +32. With each relaxed and with the full k-points, the best other state lies 15.6 meV per V higher. The list leaves out further states, from +32 up.", "Band gap (vdW-DF2): none, so it is a metal. The density of states at the Fermi level, averaged over about 0.1 eV, is 0.48 per eV per atom. Its spin polarisation is 100%, in favour of the majority spin. It is a half-metal: the minority spin has a gap of 2.61 eV, with the Fermi level 2.24 eV above the gap's lower edge."]}, "run_times": {"this_calculation": ["The learned potential PET-OMat, first guess at the structure, which DFT may not use (28 atoms): 11 s on 4 vCPUs (AMD EPYC).", "VASP, vdW-DF2 single point, 32 runs: from 4.1 min (28 atoms, 60 k-points, light settings) to 2.8 h (56 atoms, 30 k-points, spin-polarised, light settings) on 32 vCPUs, summing to 14 h.", "The learned potential PET-OMat, finite-difference Hessian to precondition DFT's relaxation, 5 runs: from 17 s (28 atoms) to 35 s (56 atoms) on 4 vCPUs (AMD EPYC), summing to 2.4 min.", "VASP, vdW-DF2 relaxation, 5 runs (spin-polarised): from 64 min (28 atoms, 72 k-points, 8 steps) to 7.0 h (56 atoms, 48 k-points, 11 steps) on 32 vCPUs, summing to 20 h.", "VASP, vdW-DF2 single point with band energies (28 atoms, 168 k-points, bands at 323 k-points, spin-polarised): 1.8 h on 32 vCPUs (AMD EPYC).", "Together these used 1139 vCPU-hours."]}}